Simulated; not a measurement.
{"material": "amorphous Si₆₇B₃₃ oxynitride with 38% N", "nominal_atomic_percent": {"B": 12.98, "N": 23.05, "O": 37.61, "Si": 26.36}, "how_its_cells_were_made": "The learned potential PET-MAD-S 1.6 cooled 6 melts of about 100 atoms (starting temperature 3900 to 4400 K) at 110 to 120 K/ps, with its pressure corrected to DFT's, to 45% of their starting temperature, and then to 300 K in a few ps. VASP, in r²SCAN+rVV10 without spin, then relaxed each glass's atoms and volume at 0 K. Springs kept the hot anions from pairing. So fast a quench leaves more disorder than a real glass has, and the composition may really crystallise or unmix.", "caution": "Some of these results are doubtful; see the notes after them.", "cell": "Number 4 of 6. One cell's values scatter about the glass's.", "atoms_in_the_cell": {"B": 13, "N": 23, "O": 37, "Si": 26}, "structure": {"method": "A learned potential's quench, last relaxed in r²SCAN+rVV10 by our DFT code.", "cubic_cell_side_angstrom": 10.652, "positions_angstrom": {"B": [[4.52, 7.53, 2.94], [7.06, 2.24, 10.35], [8.28, 9.94, 1.93], [1.75, 1.33, 2.01], [7.24, 5.86, 5.53], [7.24, 4.08, 5.81], [8.47, 8.33, 8.03], [3.47, 6.93, 7.15], [6.34, 0.33, 0.86], [4.46, 9.73, 10.35], [7.82, 8.24, 5.69], [5.43, 1.53, 4.29], [6.27, 2.63, 2.06]], "N": [[6.03, 4.04, 1.83], [4.58, 7.19, 8.03], [5.73, 5.98, 10.39], [1.84, 9.15, 4.92], [2.02, 4.48, 8.89], [6.31, 3.28, 9.72], [4.32, 3.25, 7.7], [7.29, 7.61, 8.49], [5.33, 6.55, 2.84], [0.46, 4.69, 6.5], [6.68, 1.75, 1.01], [9.52, 8.7, 8.94], [6.53, 4.8, 4.75], [10.33, 6.04, 8.39], [8.3, 5.07, 6.15], [3.81, 3.91, 10.51], [5.96, 0.24, 4.72], [2.38, 1.15, 6.19], [6.79, 7.19, 5.82], [3.63, 8.51, 3.35], [2.18, 0.68, 3.26], [9.91, 0.93, 7.93], [4.24, 2.12, 4.89]], "O": [[6.3, 9.34, 7.08], [0.81, 2.32, 1.96], [9.94, 2.61, 5.58], [1.34, 4.65, 0.84], [1.12, 9.63, 7.52], [5.13, 0.14, 0.24], [9.6, 4.23, 1.51], [8.12, 1.64, 9.73], [9.27, 9.06, 1.65], [6.76, 3.11, 6.67], [10.21, 4.62, 3.95], [8.54, 6.25, 10.22], [6.15, 2.12, 3.32], [7.16, 9.94, 1.14], [8.22, 0.74, 5.68], [2.39, 0.89, 0.91], [6.62, 5.19, 8.15], [0.22, 7.45, 0.19], [7.86, 8.96, 4.55], [3.27, 9.94, 9.72], [3.07, 6.56, 10.43], [7.95, 5.74, 2.81], [2.2, 6.76, 7.6], [4.97, 0.82, 7.24], [0.71, 10.53, 9.89], [1.69, 3.15, 4.47], [4.08, 9.39, 6.01], [1.17, 8.97, 2.15], [8.72, 8.54, 6.68], [2.56, 1.76, 9.1], [9.13, 3.54, 8.16], [10.3, 6.77, 2.57], [8.33, 0.18, 2.99], [3.61, 6.93, 5.76], [10.51, 2.67, 10.2], [4.94, 8.47, 10.44], [0.02, 0.15, 5.45]], "Si": [[4.51, 7.04, 9.82], [1.43, 10.34, 6.1], [2.51, 5.03, 10.45], [9.5, 5.35, 2.7], [2.15, 9.57, 3.29], [0.31, 3.77, 5.08], [3.95, 1.9, 6.6], [6.02, 3.66, 8.05], [10.55, 8.08, 1.66], [5.37, 10.3, 6.22], [6.08, 7.71, 7.3], [2.21, 0.48, 10.02], [1.21, 5.5, 7.79], [0.23, 3.44, 0.93], [7.12, 6.2, 9.41], [9.68, 1.16, 6.21], [3.21, 3.25, 9.01], [10.57, 10.05, 8.55], [6.38, 5.26, 3.06], [2.56, 1.78, 4.57], [3.33, 8.35, 5.05], [9.46, 2.21, 9.02], [5.45, 4.32, 0.22], [7.63, 10.57, 4.43], [9.85, 7.11, 9.63], [9.56, 4.87, 7.3]]}}, "density": {"method": "The volume that VASP's r²SCAN+rVV10 gave after the learned potential's quench.", "known_error": "It was 4% from the measured density (root mean square) in 45 oxide glasses and dense films.", "g_per_cm3": 2.45}, "thermal_conductivity": {"method": "Calculated by the harmonic theory of Allen and Feldman, in r²SCAN+rVV10 without spin, by our plane-wave PAW DFT code. That relaxed the cell's atoms again at its volume, to 0.003 eV/Å, and found its force constants by perturbation theory, at 500 eV and Γ. They were interpolated to 4×4×4 wavevectors, with the long-ranged forces of the Born charges. A mode's diffusivity sums its couplings to the others by the heat flux, and we gave that sum's delta function a Gaussian's standard deviation of 1.9 meV, which is four spacings of the lower half of the modes. The modes have Bose–Einstein statistics, and the structure is frozen at every temperature. Anharmonicity, the long free paths of sound waves, any electrons' heat and a film's interfaces are left out.", "known_error": "It usually reads low, and it failed its check on films. For about 55 bulk oxide glasses at room temperature, it gave a median 0.8 of the measured value, and 0.65 to 1.1 for eight in ten. About a quarter of those were measured as diffusivities, which we multiplied by our own heat capacities. For 19 oxide and nitride films the median was 0.8 too, but that range was 0.5 to 1.6, and it predicted the changes between one laboratory's films no better than assuming none. In–Zn and In–Ga–Zn oxides read 0.45 to 0.75, and no oxide of Hf or Zr could be checked. Other temperatures are nearly unchecked, and the cold values can be much lower still, as Si₃N₄'s was at 100 K.", "at_300_k_w_per_m_k": 0.976, "along_x_y_and_z_at_300_k_w_per_m_k": [1.03, 0.975, 0.921], "by_temperature_w_per_m_k": {"100 K": 0.41, "150 K": 0.615, "200 K": 0.77, "250 K": 0.886, "300 K": 0.976, "400 K": 1.1, "500 K": 1.18, "600 K": 1.24}}, "dielectric_response": {"method": "Perturbation theory in r²SCAN+rVV10 by our DFT code, on a shifted 2×2×2 mesh, with the ions' part from the harmonic modes at Γ. One soft mode can dominate that part in a cell.", "known_error": "These weren't themselves checked against measurements. In 356 oxide cells both constants were a median 2% above those of a method in VASP, whose static constant erred by about 25% against measured oxides. That one was 1.6 to 1.8 times too high for five of nine films with much La or Zr, and only 0.4 to 0.6 of the four highest measured constants, those of Nb₂O₅, SrTa₂O₆, LaLuO₃ and a bismuth borate.", "electronic_dielectric_constant": 2.78, "static_dielectric_constant": 5.01, "mean_born_charges_e": {"B": 2.13, "N": -2.06, "O": -1.75, "Si": 3.25}}, "notes_on_the_results": {"caution": ["In this cell, as last relaxed in r²SCAN+rVV10 by our DFT code, boron has only two neighbours within 2 Å at 1 of 13 sites. The learned potential's fast quench often leaves such atoms, which a real glass needn't have. In r²SCAN+rVV10, cells with them typically have a harmonic mode at 1,800 to 2,100 cm⁻¹, which cells without them lack."]}, "run_times": ["r²SCAN+rVV10 relaxation, perturbation theory with a field and Allen–Feldman sums in our DFT code (99 atoms): 422 s on 16 vCPUs (AMD EPYC)."]}